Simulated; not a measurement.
{"formula": "RaCeMn2O5", "space_group": "P4/mmm", "property": "band gap", "method": {"name": "HSE06, without phonons or spin–orbit coupling", "program": "dft", "known_error": "In our tests HSE06 left no gap in two magnets that are measured to have one of about 1 eV or more."}, "notes": ["The calculation keeps the crystal's symmetry, so it could miss a gap that needs orbitals or charges to order, or atoms to pair.", "The remaining notes are on the crystal's structure and ground state.", "Nearly all the compounds of Ra from which the hull is built are copies of like elements' compounds, so a missing competing phase is likelier than usual.", "r²SCAN+U can choose the wrong magnetic order, or give one to a crystal that really has none."], "caution": "The crystal's structure or ground state is in some doubt; see the notes after the results.", "structure": {"cell": {"a": 4.029, "c": 7.764}, "sites": [["Ra", "1a", 0, 0, 0], ["Ce", "1b", 0, 0, 0.5], ["Mn", "2h", 0.5, 0.5, 0.2631], ["O", "1c", 0.5, 0.5, 0], ["O", "4i", 0, 0.5, 0.3123]], "relaxed_in": "r²SCAN+U (U = 1 eV on Ce and 1.7 eV on Mn)", "starting_structure": "a guess, made by putting other elements into another crystal's structure, with its cell estimated from like compounds, by learned potentials and a fit to DFT's volumes"}, "values": {"band_gap_eV": 0.0, "sizes_of_the_largest_moments_within_atomic_spheres_μB": {"Mn": 3.82, "Ce": 0.81}}, "ground_state": {"method": "r²SCAN+U", "program": "dft", "energy_above_hull_meV_per_atom": 0, "band_gap_eV": 0.0, "band_gap_with_spin_orbit_eV": 0.0, "magnetic_order": "ferrimagnetic", "kind_of_order_is_decided_in_this_method": false}, "notes_on_the_results": {"notes": ["Neither spin has a gap at the Fermi level in HSE06.", "The remaining notes are on the crystal's structure and ground state.", "The magnetic order is undecided, since most of the net moment is that of Ce spins, alone or in chains or layers, on which the other spins' couplings largely cancel, and no order was obtained that differs only in that these alternate.", "The crystal comes out as a metal with its U, which suits insulators: a U favours moments, and an order of charges or orbitals that would open a gap can be missed."]}, "run_times": {"this_property": ["HSE06 single point with band energies, 2 runs (9 atoms, 128 k-points, bands at 2 k-points, spin-polarised): 8.8 to 24 min each on 16 vCPUs (Intel Xeon).", "PBEsol+U single point, 2 runs (9 atoms, 18 k-points, spin-polarised): 12 to 16 s each on 4 vCPUs (Intel Xeon).", "PBEsol+U search for the lowest filling of the orbitals (9 atoms, 18 k-points, spin-polarised, light settings): 41 s on 4 vCPUs (Intel Xeon).", "Together these used 8.7 vCPU-hours."]}}